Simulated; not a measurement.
{"step": "AlH(acac)* → Al(acac)* + H*", "abbreviations": {"acac": "acetylacetonate, C5H7O2"}, "face": "Al₃Sc(111)", "about": "Part of a network of reactions for the thermal atomic layer deposition of Al3Sc on itself. The slab was cut from the crystal at rev-vdW-DF2's lattice (a = 4.094 Å), and is 7.3 Å thick, with its lowest 50% of atoms held and Al and Sc outermost. In rev-vdW-DF2 it had the lowest surface energy of 9 endings of 5 low-index faces that aren't polar, each in its smallest cell, at chemical potentials midway between those of the film's equilibria with its two neighbouring solids. In rev-vdW-DF2's tests of this slab with Cl, CO and an adatom, a finer k-mesh than the energies' moved an energy of adsorption by up to 0.03 eV (2.3%), a wider cell (where the site was the same) by 0.04 eV (2.8%), and more held layers by 0.11 eV (7.6%), where the percentages are of those energies' mean size.", "method": "Plane-wave PAW DFT in our DFT code. rev-vdW-DF2 made the structures and vibrations, from starts that learned potentials proposed, and r²SCAN+rVV10, optB88-vdW and RPBE are single points on those structures. optB88-vdW is close kin to rev-vdW-DF2, so their agreement shows little, and RPBE has no dispersion, so it binds large fragments too weakly. A star marks what is adsorbed. Each fragment is alone in its cell on a clean face, where a film that grows is crowded and rough. Energies are electronic, with no zero-point energy unless they say so. The slab is Al48Sc16, with its lowest 32 atoms held, in a cell of 1.16 nm² by 27.5 Å, with a dipole correction. Its k-mesh is 2×2 shifted for structures and 3×3 shifted for energies, which are extrapolated from a Gaussian smearing of 0.2 eV. Each energy had a search for lower electronic states. rev-vdW-DF2's also tested for a magnet, and the other methods have spin only where it found one. Wavenumbers are with the slab held still, so by the reduced mass the stretch of a bond to one of its atoms is too low, by up to about half where that atom is much the lighter. Reactants and products are each at their lowest found, and apart, from runs that aren't among those timed here. Atoms count as bonded within 1.22 times the sum of their covalent radii plus 0.1 Å, and hollows of different stacking aren't told apart.", "search": "The learned potential PET-MAD began 18 scans and 40 guesses with the bonds half made, and refined the lowest, which it also tried at 24 other places. Another learned potential climbed from 32 copies of the lowest tops. DFT tried 2 of the lowest paths, and a lower one may exist. Moves between sites and conformers are taken to be faster than the step. One calculator jumped between all these structures, which is the likely cause of any warning on its trajectory's energy.", "known_errors": ["Against 15 barriers of small molecules on Ru, Rh, Ir and NiAl, derived from measurements (three are those of functionals that match molecular beams, one of them RPBE), the mean absolute error was 0.41 eV (46% of the mean size) in rev-vdW-DF2, 0.50 (55%) in r²SCAN+rVV10, 0.35 (39%) in optB88-vdW and 0.16 (18%) in RPBE. On average rev-vdW-DF2 put the 7 from the gas 0.56 eV (77%) too low, the 5 splittings on the surface 0.29 eV (31%) too low and the 3 recombinations 0.28 eV (22%) too high. In rev-vdW-DF2, 29 differences between them of over 0.2 eV (0.87 on average) were 58% off, and 86% had the right sign. So rev-vdW-DF2 missed our pass mark (0.2 eV and 25%, with differences under 50% off and 85% right in sign). RPBE met it. Trends between faces are barely tested. No measured case had a halogen, a precursor or a large ligand, or was on Mo or a silicide.", "In all 26 whole reactions that were checked against tabulated enthalpies (of metal halides, carbonyls and RuO₄), all four methods put the way from the gaseous precursor to the film too far uphill, by a mean 1.6 to 1.9 eV a molecule (47% to 57% of the mean size). Their spread doesn't show this error, and how it's shared among the steps is unknown.", "A random 162 steps were searched again on PET-MAD alone, about three times as hard and from another seed. In rev-vdW-DF2 its top was over 0.1 eV lower (about 14% of a typical barrier) in 24, and that much higher in 11. Only 10 of the lower ones were converged saddles that lead to the products, and those were at most 0.5 eV lower.", "As a test of the program alone, VASP made r²SCAN+rVV10 single points on the same structures for 1099 steps of smaller fragments without spin. Its barriers differed from our DFT code's by a mean 0.004 eV (0.6% of their mean size), and by at most 0.03."], "outcome": "The top is a saddle that was converged on DFT's forces, with a negative curvature along its mode. DFT relaxations from its two sides gave the structures before and after it. Those could stop at 0.05 eV/Å, so either may be a shelf and no true minimum.", "top_above_the_reactants_eV": {"rev-vdW-DF2": 0.36, "r²SCAN+rVV10": 0.32, "optB88-vdW": 0.39, "RPBE": 0.34, "range": "0.07 eV, 20% of their mean size (0.07 eV without RPBE)"}, "reaction_energy_eV": {"rev-vdW-DF2": -0.01, "r²SCAN+rVV10": -0.07, "optB88-vdW": 0.02, "RPBE": -0.03, "range": "0.09 eV, of values near zero (0.09 eV without RPBE)", "signs": "too near zero to tell"}, "rates": {"about": "By transition-state theory, at kT/h over the highest in free energy of the top and the two sides, with no tunnelling, diffusion or count of equivalent paths. Where two fragments meet, a constant is per site, and is to be multiplied by both coverages. The adsorbate's atoms vibrate harmonically on a rigid slab, with imaginary modes and those under 50 cm⁻¹ raised to that, which understates the entropy of what is loosely bound.", "°C": [200, 300, 400], "forward": {"rev-vdW-DF2_zero_point_change_to_the_top_eV": -0.07, "rev-vdW-DF2_prefactor_over_the_top_at_300_°C_per_s": "1.0e+12", "log10_rate_constant_per_s": {"rev-vdW-DF2": [8.9, 9.5, 9.9], "r²SCAN+rVV10": [9.3, 9.8, 10.2], "optB88-vdW": [8.5, 9.2, 9.6], "RPBE": [9.2, 9.7, 10.1], "range": [0.8, 0.6, 0.6], "range_without_RPBE": [0.8, 0.6, 0.6]}}, "backward": {"rev-vdW-DF2_zero_point_change_to_the_top_eV": -0.03, "rev-vdW-DF2_prefactor_over_the_top_at_300_°C_per_s": "2.3e+12", "log10_rate_constant_per_s": {"rev-vdW-DF2": [8.7, 9.4, 9.8], "r²SCAN+rVV10": [8.4, 9.2, 9.7], "optB88-vdW": [8.7, 9.4, 9.8], "RPBE": [8.7, 9.4, 9.9], "range": [0.3, 0.2, 0.2], "range_without_RPBE": [0.3, 0.2, 0.1]}}}, "in_rev-vdW-DF2": {"apart": {"AlH(acac)*": "Al to 1 Al and 1 Sc; H to 1 Sc", "Al(acac)*": "Al to 2 Al and 1 Sc; O to 1 Sc", "H*": "H to 2 Al and 1 Sc"}, "along_the_path": {"before": {"eV_against_the_top_on_the_structures_mesh": -0.03, "parting_Al1–H16_Å": 1.71, "bonded": "Al to 2 Al and 1 Sc; O to 1 Sc; H to 1 Al"}, "top": {"eV_against_the_top_on_the_structures_mesh": 0.0, "parting_Al1–H16_Å": 1.85, "bonded": "Al to 2 Al and 1 Sc; O to 1 Sc; H to 1 Al"}, "after": {"eV_against_the_top_on_the_structures_mesh": -0.1, "parting_Al1–H16_Å": 2.62, "bonded": "Al to 2 Al and 1 Sc; O to 1 Sc; H to 1 Al and 1 Sc"}}, "at_the_top": {"bonds_to_the_slab_Å": {"Al1–Al(s)": [2.55, 2.66], "Al1–Sc(s)": [3.01], "O15–Sc(s)": [2.33], "H16–Al(s)": [1.84]}, "own_bonds_Å": {"C2–C6": 1.49, "Al1–O7": 1.79, "C6–O7": 1.31, "C6–C8": 1.39, "C8–C10": 1.4, "C10–C11": 1.48, "Al1–O15": 1.89, "C10–O15": 1.32, "Al1–H16": 1.85}, "bader_charge_e": -0.83, "bader_charges_e": {"Al1": 1.21, "C2": 0.03, "C6": 0.67, "O7": -1.32, "C8": -0.03, "C10": 0.64, "C11": 0.01, "O15": -1.36}, "work_function_eV": {"clean": 4.43, "with_it": 3.25}, "d_band_centre_of_the_bonded_atoms_when_clean_eV": 1.95, "largest_move_of_a_slab_atom_Å": 0.25, "wavenumbers_cm-1": "13i 40 53 82 110 129 132 152 184 225 230 270 276 327 379 420 498 501 604 618 679 756 792 921 939 992 997 1007 1009 1040 1165 1280 1316 1344 1353 1382 1390 1416 1417 1458 1526 2863 2891 2942 2992 3044 3050 3117", "structure_Å": "Al1 0.00 0.00 1.90; C2 0.13 -0.46 5.99; H3 0.98 -1.16 6.00; H4 0.21 0.22 6.84; H5 -0.78 -1.07 6.08; C6 0.11 0.27 4.68; O7 -0.01 -0.50 3.63; C8 0.21 1.66 4.62; H9 0.31 2.20 5.56; C10 0.20 2.42 3.44; C11 0.29 3.90 3.44; H12 0.36 4.31 4.45; H13 1.18 4.22 2.85; H14 -0.58 4.33 2.91; O15 0.10 1.85 2.26; H16 1.41 -1.06 1.33; Sc(s) 0.01 2.32 -0.02; Al(s) -1.54 -0.18 -0.12; Al(s) 1.58 -0.08 -0.23"}}, "run_times": ["a search for a fragment's poses with the learned potential PET-MAD (80 atoms): 1,413 s on 16 vCPUs (Intel Xeon).", "a search for a step's saddles with the learned potential PET-MAD (80 atoms): 1,145 s on 16 vCPUs (AMD EPYC).", "rev-vdW-DF2 search for a saddle and its ends in our DFT code, with the learned potential PET-MAD choosing the steps (80 atoms): 1,916 s on 16 vCPUs (Intel Xeon).", "rev-vdW-DF2 relaxation of a slab in our DFT code (64 atoms): 17 s on 16 vCPUs (AMD EPYC).", "rev-vdW-DF2 single point on a slab in our DFT code, with a search for lower electronic states, 3 runs (64 to 80 atoms): 16 to 308 s each on 16 vCPUs (AMD EPYC, Intel Xeon).", "r²SCAN+rVV10 single point on a slab in our DFT code, with a search for lower electronic states, 2 runs (64 to 80 atoms): 87 to 163 s each on 16 vCPUs (AMD EPYC, Intel Xeon).", "optB88-vdW single point on a slab in our DFT code, with a search for lower electronic states, 2 runs (64 to 80 atoms): 23 to 43 s each on 16 vCPUs (AMD EPYC, Intel Xeon).", "RPBE single point on a slab in our DFT code, with a search for lower electronic states, 2 runs (64 to 80 atoms): 19 to 36 s each on 16 vCPUs (AMD EPYC, Intel Xeon).", "searches for saddles and their ends with a learned potential, and not DFT (80 atoms): 10 s on one shared H100.", "rev-vdW-DF2 force constants of an adsorbate by finite differences in our DFT code, 3 runs (80 atoms): 693 to 813 s each on 16 vCPUs (Intel Xeon)."]}